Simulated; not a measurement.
{"formula": "Ag3CoF6", "space_group": "P2_1/c", "property": "Bader charges", "method": {"name": "r²SCAN+U (U = 2.3 eV on Co), with Bader's analysis of the density", "program": "our DFT code", "known_error": "In our tests on over 100 crystals, our DFT code's and VASP's mean charges of an element differed by 0.01 e in the median, and by about 0.3 e at most, in perchlorates, where our DFT code's match a calculation with all the electrons."}, "notes": ["A Bader charge is not an oxidation state: in a salt it's usually smaller, and in an alloy it also counts how the atoms share the space.", "Our own script averages the atoms' charges, and gives any maximum of the density on a bond between two like atoms of a non-metal or metalloid to those atoms.", "The remaining notes are on the crystal's structure and ground state.", "In our tests on five chlorides and bromides, the gap in r²SCAN with a U was up to 1.5 eV too narrow. We have tested no fluoride, whose gap may be several eV too narrow.", "r²SCAN+U can choose the wrong magnetic order, or give one to a crystal that really has none."], "structure": {"cell": {"a": 5.738, "b": 6.019, "c": 9.351, "beta": 122.15}, "sites": [["Ag", "2a", 0, 0, 0], ["Ag", "4e", 0.2105, 0.0744, 0.7453], ["Co", "2d", 0.5, 0, 0.5], ["F", "4e", 0.1661, 0.1605, 0.4464], ["F", "4e", 0.2959, 0.7355, 0.436], ["F", "4e", 0.4027, 0.0499, 0.2685]], "relaxed_in": "r²SCAN+U (U = 2.3 eV on Co)", "starting_structure": "a calculated one from the Alexandria database"}, "values": {"mean_charges_e": {"Ag": 0.81, "Co": 1.95, "F": -0.73}, "mean_basin_volumes_Å3": {"Ag": 18.0, "Co": 7.2, "F": 12.6}}, "ground_state": {"method": "r²SCAN+U", "program": "our DFT code", "energy_above_hull_meV_per_atom": 0, "magnetic_order": "antiferromagnetic"}, "run_times": {"this_property": ["Our DFT code, r²SCAN+U single point with Bader charges (20 atoms, 150 k-points, spin-polarised): 98 s on 16 vCPUs (AMD EPYC)."]}}